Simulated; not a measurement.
{"formula": "Sr2MnSn2O8", "space_group": "C2/m", "property": "relaxed structure and formation energy", "method": {"name": "r²SCAN+U (U = 1.7 eV on Mn)", "program": "dft", "known_error": "On oxides and halides with a U in our tests, it missed measured formation enthalpies by 0.03 eV per atom and volumes by 1% on average. Its competing phases and elements may have used any of our builds. Put on one zero, their energies agreed within 0.13 meV per atom in nine of ten, but about one magnetic run in fifty ended in another state."}, "notes": ["A learned potential took the relaxation's first steps, and DFT finished it. No distortion of lower symmetry was looked for, except any that an order of spins or orbitals brings, so the crystal may be unstable against one.", "The values with spin–orbit coupling rest on a further run, with no atom moved and the spins started along c. All the others leave it out.", "The hull is built from a list of measured and predicted phases of these elements, in the same method. Most of those were relaxed by a learned potential and then loosely by DFT, which in a few left the potential's cell as it was.", "The energies of the metals with a U, and of O₂, F₂ and Cl₂, each have a shift that is fitted to measured formation enthalpies.", "A label such as O1 counts that element's sites, in the structure's order.", "The formation energy is relative to fcc Sr (ferromagnetic in r²SCAN, unlike the real metal; the moments lower that metal by about 8 meV per Sr atom), Mn's fitted energy, grey Sn and O₂'s fitted energy.", "Our list of phases has no other structure of this formula, so none was compared.", "Its gap is called direct or indirect in the zone of the magnetic cell, which is twice as large as the crystal's primitive cell and folds its bands.", "In our tests on oxides, the gap in r²SCAN with a U missed measured ones by 0.5 eV on average, and was about as often too wide as too narrow.", "r²SCAN+U can choose the wrong magnetic order, or give one to a crystal that really has none."], "structure": {"cell": {"a": 11.774, "b": 6.432, "c": 5.103, "beta": 109.74}, "sites": [["Sr", "4i", 0.2796, 0, 0.8483], ["Mn", "2a", 0, 0, 0], ["Sn", "4h", 0, 0.2589, 0.5], ["O", "4i", 0.094, 0, 0.3918], ["O", "4i", 0.3873, 0, 0.5127], ["O", "8j", 0.0976, 0.2068, 0.9085]], "relaxed_in": "r²SCAN+U (U = 1.7 eV on Mn)", "before_relaxation": {"source": "a calculated one from the Open Quantum Materials Database", "space_group": "C2/m", "cell": {"a": 11.668, "b": 6.416, "c": 5.128, "beta": 109.66}, "sites": [["Sr", "4i", 0.2795, 0, 0.8464], ["Mn", "2a", 0, 0, 0], ["Sn", "4h", 0, 0.2593, 0.5], ["O", "4i", 0.0965, 0, 0.3925], ["O", "4i", 0.3833, 0, 0.5068], ["O", "8j", 0.0994, 0.2083, 0.9101]]}}, "values": {"formation_energy_eV_per_atom": -2.397, "energy_above_hull_meV_per_atom": 26, "band_gap_eV": 2.92, "gap_is_direct": false, "least_direct_gap_eV": 3.0, "density_g_per_cm3": 5.44, "volume_Å3_per_atom": 13.99, "magnetic_order": "antiferromagnetic", "kind_of_order_is_decided_in_this_method": true, "net_moment_μB_per_formula_unit": 0.0, "formation_energy_with_spin_orbit_eV_per_atom": -2.394, "band_gap_with_spin_orbit_eV": 2.91, "dimensions_of_bonding": 3, "is_polar": false, "nearest_neighbours_Å": {"Mn–O": 1.92, "Sn–O": 2.04, "Sr–O": 2.44}, "neighbours": {"Sr": "7 O (6 at 2.44 to 2.63 and 1 at 3.19 Å)", "Mn": "6 O (4 at 1.92 and 2 at 1.93 Å) [MnO₆ octahedron, angles 86 to 94°]", "Sn": "6 O (2 at 2.04, 2 at 2.06 and 2 at 2.17 Å) [SnO₆ octahedron, angles 77 to 104°]", "O1": "1 Mn at 1.93 Å, 2 Sn at 2.17 Å and 1 Sr at 2.60 Å", "O2": "2 Sn at 2.06 Å (98° apart) and 2 Sr at 2.45 and 3.19 Å", "O3": "1 Mn at 1.92 Å, 1 Sn at 2.04 Å (Mn–O–Sn 101°) and 2 Sr at 2.44 and 2.63 Å"}, "shortest_distances_of_other_pairs_Å": {"Mn–Sn": 3.05, "Sn–Sn": 3.1, "Sr–Sn": 3.58, "Sr–Mn": 3.63, "Sr–Sr": 3.74}, "lowest_mixture_of_other_formulas": [{"formula": "SrMnO3", "space_group": "C222_1", "share_of_atoms": 0.385, "formation_energy_eV_per_atom": -2.551, "structure_is_from": "the Materials Project"}, {"formula": "SrSnO3", "space_group": "Pnma", "share_of_atoms": 0.385, "formation_energy_eV_per_atom": -2.571, "structure_is_from": "the Materials Project"}, {"formula": "SnO2", "space_group": "P4_2/mnm", "share_of_atoms": 0.231, "formation_energy_eV_per_atom": -1.968, "structure_is_from": "the Materials Project"}], "energy_above_that_mixture_meV_per_atom": 26}, "notes_on_the_results": {"notes": ["Through its 7 O, Sr shares edges with 2 Sr, 1 Mn and 4 Sn, and corners with 2 Sr, 3 Mn and 2 Sn. Through its 6 O, Mn shares edges with 2 Sr and 4 Sn, and corners with 6 Sr. Through its 6 O, Sn shares edges with 4 Sr, 2 Mn and 2 Sn, and corners with 2 Sr.", "The relaxed crystal is itself among the listed phases, one from OQMD.", "Occupations of the d shells' natural orbitals, out of 1 for each spin, with U = 1.7 eV on Mn: Mn, majority 0.99 × 3, 0.50, 0.49 and minority 0.33, 0.32, 0.13, 0.10, 0.08."]}, "run_times": {"relaxation_and_ground_state": ["The learned potential PET-OMat, first guess at the structure, which DFT may not use (13 atoms): 12 s on 4 vCPUs (AMD EPYC).", "r²SCAN+U single point, 10 runs: from 8 s (13 atoms, 48 k-points, spin-polarised) to 38 s (13 atoms, 216 k-points, spin-polarised) on 4 vCPUs, summing to 3.0 min.", "r²SCAN+U single point, 4 runs (26 atoms, 30 k-points, spin-polarised, light settings): 7 to 11 s each on 16 vCPUs (AMD EPYC), summing to 37 s.", "r²SCAN+U single point (26 atoms, 112 k-points, spin-polarised): 4 s on one H100 GPU.", "r²SCAN+U relaxation (13 atoms, 48 k-points, spin-polarised, 6 steps): 34 s on 4 vCPUs (Intel Xeon Platinum 8259CL).", "r²SCAN+U single point with band energies, 2 runs (26 atoms, 112 k-points, spin-polarised): 23 s (bands at 15 k-points) and 34 s (bands at 114 k-points) on 16 vCPUs (AMD EPYC).", "r²SCAN+U single point with band energies (26 atoms, 112 k-points, bands at 52 k-points, spin-polarised): 4 s on one H100 GPU.", "r²SCAN+U single point with band energies (26 atoms, 18 k-points, bands at 12 k-points, spin-polarised): 27 s on 4 vCPUs (Intel Xeon 6975P-C).", "r²SCAN+U+SOC single point with band energies (26 atoms, 18 k-points, bands at 12 k-points): 14 s on one H100 GPU.", "Together these used 42 vCPU-minutes and 21 s of an H100."]}}